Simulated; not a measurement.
{"formula": "Ba2SrTi2O7", "space_group": "I4/mmm", "property": "Bader charges", "method": {"name": "r²SCAN, with Bader's analysis of the density", "program": "our DFT code", "known_error": "In our tests on over 100 crystals, our DFT code's and VASP's mean charges of an element differed by 0.01 e in the median, and by about 0.3 e at most, in perchlorates, where our DFT code's match a calculation with all the electrons."}, "notes": ["Sites are numbered by element in the order of the structure's list, and are given only where an element's atoms differ by 0.05 e or more.", "A Bader charge is not an oxidation state: in a salt it's usually smaller, and in an alloy it also counts how the atoms share the space.", "Our own script averages the atoms' charges, and gives any maximum of the density on a bond between two like atoms of a non-metal or metalloid to those atoms.", "The remaining notes are on the crystal's structure and ground state.", "The gap in r²SCAN is typically 20 to 30% too narrow, by our tests."], "values": {"mean_charges_e": {"Ba": 1.54, "Sr": 1.64, "Ti": 2.32, "O": -1.34}, "charges_of_unlike_sites_e": {"O1": -1.32, "O2": -1.37, "O3": -1.32}, "mean_basin_volumes_Å3": {"Ba": 22.8, "Sr": 15.7, "Ti": 6.8, "O": 13.1}}, "structure": {"cell": {"a": 3.965, "c": 21.178}, "sites": [["Ba", "4e", 0, 0, 0.1826], ["Sr", "2a", 0, 0, 0], ["Ti", "4e", 0, 0, 0.4075], ["O", "2b", 0, 0, 0.5], ["O", "4e", 0, 0, 0.3149], ["O", "8g", 0, 0.5, 0.0908]], "relaxed_in": "r²SCAN", "starting_structure": "a calculated one, made by putting other elements into a structure from the Materials Project or the Crystallography Open Database and relaxing it with the learned potential PET-OMat"}, "ground_state": {"method": "r²SCAN", "program": "our DFT code", "energy_above_hull_meV_per_atom": 10, "magnetic_order": "none"}, "run_times": {"this_property": ["Our DFT code, r²SCAN single point with Bader charges (12 atoms, 256 k-points): 13 s on 4 vCPUs (AMD EPYC)."]}}